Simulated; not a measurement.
{"step": "C2H4* → 2 CH2*", "face": "NiAl(110)", "about": "Part of a network of reactions for the thermal atomic layer deposition of NiAl on itself. The slab was cut from the crystal at rev-vdW-DF2's lattice (a = 2.881 Å), and is 6.2 Å thick, with its lowest 50% of atoms held and Al and Ni outermost. In rev-vdW-DF2 it had the lowest surface energy of 8 endings of 5 low-index faces that aren't polar, each in its smallest cell, at chemical potentials midway between those of the film's equilibria with its two neighbouring solids. In rev-vdW-DF2's tests of this slab with Cl, CO and an adatom, a finer k-mesh than the energies' moved an energy of adsorption by up to 0.02 eV (1.2%), a wider cell (where the site was the same) by 0.01 eV (1.1%), and more held layers by 0.04 eV (2.9%), where the percentages are of those energies' mean size.", "method": "Plane-wave PAW DFT in our DFT code. rev-vdW-DF2 made the structures and vibrations, from starts that learned potentials proposed, and r²SCAN+rVV10, optB88-vdW and RPBE are single points on those structures. optB88-vdW is close kin to rev-vdW-DF2, so their agreement shows little, and RPBE has no dispersion, so it binds large fragments too weakly. A star marks what is adsorbed. Each fragment is alone in its cell on a clean face, where a film that grows is crowded and rough. Energies are electronic, with no zero-point energy unless they say so. The slab is Al32Ni32, with its lowest 32 atoms held, in a cell of 0.94 nm² by 22.5 Å, with a dipole correction. Its k-mesh is 2×2 shifted for structures and 3×3 for energies, which are extrapolated from a Gaussian smearing of 0.2 eV. Each energy had a search for lower electronic states. rev-vdW-DF2's also tested for a magnet, and the other methods have spin only where it found one. Wavenumbers are with the slab held still, so by the reduced mass the stretch of a bond to one of its atoms is too low, by up to about half where that atom is much the lighter. Reactants and products are each at their lowest found, and apart, from runs that aren't among those timed here. Free molecules and solids were relaxed in rev-vdW-DF2 too, in cells and meshes of their own, and each method has one cutoff for them and the slab. Atoms count as bonded within 1.22 times the sum of their covalent radii plus 0.1 Å, and hollows of different stacking aren't told apart.", "search": "The learned potential PET-MAD began 18 scans and 40 guesses with the bonds half made, and refined the lowest, which it also tried at 24 other places. Another learned potential climbed from 32 copies of the lowest tops. DFT tried 3 of the lowest paths, and a lower one may exist. Moves between sites and conformers are taken to be faster than the step. One calculator jumped between all these structures, which is the likely cause of any warning on its trajectory's energy.", "known_errors": ["Against 15 barriers of small molecules on Ru, Rh, Ir and NiAl, derived from measurements (three are those of functionals that match molecular beams, one of them RPBE), the mean absolute error was 0.41 eV (46% of the mean size) in rev-vdW-DF2, 0.50 (55%) in r²SCAN+rVV10, 0.35 (39%) in optB88-vdW and 0.16 (18%) in RPBE. On average rev-vdW-DF2 put the 7 from the gas 0.56 eV (77%) too low, the 5 splittings on the surface 0.29 eV (31%) too low and the 3 recombinations 0.28 eV (22%) too high. In rev-vdW-DF2, 29 differences between them of over 0.2 eV (0.87 on average) were 58% off, and 86% had the right sign. So rev-vdW-DF2 missed our pass mark (0.2 eV and 25%, with differences under 50% off and 85% right in sign). RPBE met it. Trends between faces are barely tested. No measured case had a halogen, a precursor or a large ligand, or was on Mo or a silicide.", "A random 162 steps were searched again on PET-MAD alone, about three times as hard and from another seed. In rev-vdW-DF2 its top was over 0.1 eV lower (about 14% of a typical barrier) in 24, and that much higher in 11. Only 10 of the lower ones were converged saddles that lead to the products, and those were at most 0.5 eV lower.", "As a test of the program alone, VASP made r²SCAN+rVV10 single points on the same structures for 1099 steps of smaller fragments without spin. Its barriers differed from our DFT code's by a mean 0.004 eV (0.6% of their mean size), and by at most 0.03."], "outcome": "The top is a saddle that was converged on DFT's forces, with a negative curvature along its mode. DFT relaxations from its two sides gave the structures before and after it. Those could stop at 0.05 eV/Å, so either may be a shelf and no true minimum.", "top_above_the_reactants_eV": {"rev-vdW-DF2": 1.31, "r²SCAN+rVV10": 1.28, "optB88-vdW": 1.33, "RPBE": 1.5, "range": "0.22 eV, 16% of their mean size (0.05 eV without RPBE)"}, "top_above_the_free_molecule_eV": {"rev-vdW-DF2": 0.82, "r²SCAN+rVV10": 0.63, "optB88-vdW": 0.89, "RPBE": 1.61, "range": "0.98 eV, 99% of their mean size (0.26 eV without RPBE)", "signs": "agree"}, "reaction_energy_eV": {"rev-vdW-DF2": 1.09, "r²SCAN+rVV10": 0.96, "optB88-vdW": 1.12, "RPBE": 1.39, "range": "0.43 eV, 38% of their mean size (0.16 eV without RPBE)", "signs": "agree"}, "rates": {"about": "By transition-state theory, at kT/h over the highest in free energy of the top and the two sides, with no tunnelling, diffusion or count of equivalent paths. Where two fragments meet, a constant is per site, and is to be multiplied by both coverages. The adsorbate's atoms vibrate harmonically on a rigid slab, with imaginary modes and those under 50 cm⁻¹ raised to that, which understates the entropy of what is loosely bound.", "°C": [200, 300, 400], "forward": {"rev-vdW-DF2_zero_point_change_to_the_top_eV": -0.14, "rev-vdW-DF2_prefactor_over_the_top_at_300_°C_per_s": "1.5e+12", "log10_rate_constant_per_s": {"rev-vdW-DF2": [-0.4, 1.8, 3.4], "r²SCAN+rVV10": [-0.1, 2.1, 3.7], "optB88-vdW": [-0.6, 1.7, 3.3], "RPBE": [-2.4, 0.2, 2.0], "range": [2.3, 1.9, 1.7], "range_without_RPBE": [0.5, 0.4, 0.4]}}, "backward": {"rev-vdW-DF2_zero_point_change_to_the_top_eV": 0.08, "rev-vdW-DF2_prefactor_over_the_top_at_300_°C_per_s": "5.6e+12", "log10_rate_constant_per_s": {"rev-vdW-DF2": [9.5, 10.1, 10.5], "r²SCAN+rVV10": [8.4, 9.2, 9.7], "optB88-vdW": [9.6, 10.2, 10.5], "RPBE": [10.7, 11.0, 11.3], "range": [2.3, 1.8, 1.6], "range_without_RPBE": [1.2, 1.0, 0.8]}}, "from_the_gas": {"about": "Of an ideal gas that is trapped at every collision, and then either leaves or takes this step, on 15 sites a nm².", "collisions_per_site_and_s_at_10_Pa": [15000.0, 14000.0, 13000.0], "log10_chance_per_collision": {"rev-vdW-DF2": [-11.8, -10.3, -9.2], "r²SCAN+rVV10": [-9.8, -8.6, -7.8], "optB88-vdW": [-12.5, -10.9, -9.7], "RPBE": [-20.2, -17.2, -15.1], "range": [10.4, 8.6, 7.3], "range_without_RPBE": [2.7, 2.3, 1.9]}}}, "in_rev-vdW-DF2": {"apart": {"C2H4*": "C to 1 Ni (×2)", "CH2*": "C to 1 Al and 2 Ni"}, "along_the_path": {"before": {"eV_against_the_top_on_the_structures_mesh": -1.31, "parting_C1–C4_Å": 1.42, "bonded": "C to 1 Ni (×2)"}, "top": {"eV_against_the_top_on_the_structures_mesh": 0.0, "parting_C1–C4_Å": 2.22, "bonded": "C to 1 Al and 1 Ni; C to 1 Al and 2 Ni"}, "after": {"eV_against_the_top_on_the_structures_mesh": -0.08, "parting_C1–C4_Å": 2.72, "bonded": "C to 1 Al and 1 Ni; C to 1 Al and 2 Ni"}}, "at_the_top": {"bonds_to_the_slab_Å": {"C1–Ni(s)": [1.98], "C1–Al(s)": [2.09], "C4–Ni(s)": [1.95, 2.31], "C4–Al(s)": [2.13]}, "own_bonds_Å": {"C1–H2": 1.1, "C1–H3": 1.1, "C4–H5": 1.1, "C4–H6": 1.11}, "bader_charge_e": -1.36, "bader_charges_e": {"C1": -0.73, "H2": 0.01, "H3": 0.03, "C4": -0.75, "H5": 0.05, "H6": 0.03}, "work_function_eV": {"clean": 4.89, "with_it": 4.51}, "d_band_centre_of_the_bonded_atoms_when_clean_eV": -1.53, "largest_move_of_a_slab_atom_Å": 0.18, "wavenumbers_cm-1": "257i 121 188 275 453 480 502 606 717 784 824 864 1329 1350 2892 2932 2939 3019", "structure_Å": "C1 0.00 0.00 1.63; H2 0.92 0.14 2.22; H3 -0.85 -0.16 2.31; C4 -0.21 2.20 1.42; H5 -0.97 2.34 2.21; H6 0.77 2.40 1.90; Al(s) 0.34 -1.44 0.16; Ni(s) -0.43 0.94 -0.05; Al(s) -1.36 3.33 0.02; Ni(s) 1.17 3.25 -0.11"}}, "notes": ["In RPBE the reactant lies above the free molecule at this structure, so that method's rates here mean little.", "No barrier was sought between the gas and its adsorbed state."], "run_times": ["a search for a fragment's poses with the learned potential PET-MAD (70 atoms): 107 s on 16 vCPUs (AMD EPYC).", "a search for a step's saddles with the learned potential PET-MAD (70 atoms): 648 s on 16 vCPUs (AMD EPYC).", "rev-vdW-DF2 search for a saddle and its ends in our DFT code, with the learned potential PET-MAD choosing the steps (70 atoms): 348 s on 16 vCPUs (AMD EPYC).", "rev-vdW-DF2 relaxation of a slab in our DFT code (64 atoms): 23 s on 16 vCPUs (AMD EPYC).", "rev-vdW-DF2 single point on a slab in our DFT code, with a search for lower electronic states, 3 runs (64 to 70 atoms): 11 to 148 s each on 16 vCPUs (AMD EPYC).", "r²SCAN+rVV10 single point on a slab in our DFT code, with a search for lower electronic states, 2 runs (64 to 70 atoms): 61 to 71 s each on 16 vCPUs (AMD EPYC).", "optB88-vdW single point on a slab in our DFT code, with a search for lower electronic states, 2 runs (64 to 70 atoms): 18 to 33 s each on 16 vCPUs (AMD EPYC).", "RPBE single point on a slab in our DFT code, with a search for lower electronic states, 2 runs (64 to 70 atoms): 17 to 21 s each on 16 vCPUs (AMD EPYC).", "searches for saddles and their ends with a learned potential, and not DFT (70 atoms): 25 s on one shared H100.", "rev-vdW-DF2 force constants of an adsorbate by finite differences in our DFT code (70 atoms): 261 s on 16 vCPUs (AMD EPYC)."]}